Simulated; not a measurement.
{"formula": "CsErSe2", "space_group": "R-3m", "property": "electric field gradients and quadrupole couplings", "method": {"name": "r²SCAN+rVV10", "program": "our DFT code", "known_error": "In our tests on 74 crystals, 83 quadrupole couplings of various elements lay typically 10% from the measured ones, and within 25% four times in five, though small ones can be far off."}, "notes": ["The gradients are for atoms at rest. Vzz is the tensor's principal value of largest size. A coupling is the size of eQVzz/h, for the isotope's tabulated quadrupole moment Q (Stone, IAEA, INDC(NDS)-0833, 2021).", "Any hyperfine field from the 4f moments of Er is left out.", "The remaining notes are on the crystal's structure and ground state.", "Er is calculated as trivalent, with its 4f electrons held in the core, so their moment and levels are left out. Its PAW file is pslibrary's, regenerated with an added f projector that was set by agreement with VASP.", "The gap in r²SCAN+rVV10 is usually too narrow, but the 4f levels that are left out, above all Pr's and Tb's, can really lie inside a wide gap, and make the real one narrower still."], "values": {"sites": {"Cs": {"Vzz_1e21_V_per_m2": -16.0, "asymmetry": 0.0, "Vzz_axis": "along c", "isotope": "133Cs", "quadrupole_coupling_size_MHz": 1.33, "highest_NQR_line_MHz": 0.284}, "Er": {"Vzz_1e21_V_per_m2": null}, "Se": {"Vzz_1e21_V_per_m2": -0.63, "asymmetry": 0.0}}}, "structure": {"cell": {"a": 4.166, "c": 24.907}, "sites": [["Cs", "3a", 0, 0, 0], ["Er", "3b", 0, 0, 0.5], ["Se", "6c", 0, 0, 0.2284]], "relaxed_in": "r²SCAN+rVV10", "starting_structure": "a calculated one, made by putting other elements into a structure from the Materials Project or the Crystallography Open Database and relaxing it with the learned potential PET-OMat"}, "ground_state": {"method": "r²SCAN+rVV10", "program": "our DFT code", "energy_above_hull_meV_per_atom": 0, "magnetic_order_without_4f_moments": "none"}, "notes_on_the_results": {"notes": ["In 10²¹ V/m², Vzz comes out as +2.87 (asymmetry 0.00) at Er. That isn't given as a value, since the 4f electrons are frozen as a round shell, which leaves out their own gradient."]}, "run_times": {"this_property": ["Our DFT code, r²SCAN+rVV10 single point with electric field gradients (4 atoms, 392 k-points): 11 s on 4 vCPUs (Intel Xeon)."]}}